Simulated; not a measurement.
{"formula": "RbGaCr2O8", "space_group": "C2/m", "property": "doping limits", "method": {"name": "r²SCAN supercells of the charged native defects, at one k-point, corrected for their size, and set against HSE06's band edges", "program": "VASP 6.6.1, with our DFT code for the band edges and the permittivity, and pydefect 0.10.1 for the correction", "known_error": "Where two crystals' limits differed by 0.75 eV or more, the one with the lower value had reached the higher measured carrier density in 26 of 26 p-type pairs, mostly against three oxides, and 36 of 47 n-type ones, and in wide gaps the limits can be too hopeful by 0.7 eV or more."}, "notes": ["The limits are from vacancies of Rb, Ga, Cr and O; the vacancy of a whole CrO₄ ion; interstitial Rb, Ga, Cr and O; the antisites O on Rb, O on Ga, O on Cr, Rb on O, Ga on O, Ga on Rb, Cr on O, Cr on Ga and Ga on Cr. Net charges are in brackets, with any spin. With its electrons paired, each is taken at its usual charges, or, if it has none, at growing charges of both signs, up to one that is too great for it, and beyond 4 only as far as its ions' full charges lead. Unpaired electrons are tried where one of those states has a level for them. A listed state needn't be the defect's stable one anywhere in the gap, and at a high charge may include carriers that the host traps beside it. No molecular ion was calculated as an interstitial. The supercell has 48 atoms, and its images lie 9.7 Å apart. There, at one mean-value k-point, away from Γ, VASP relaxed 156 defect structures with PBEsol, and then, with r²SCAN, each defect's best at each charge that it held. A relaxation stops, often at its first step in the second functional, once it is predicted to gain under 4 meV more in the first or 8 meV in the second, and that gain is counted. One that runs out of steps may have up to 50 meV left. The size correction (after Kumagai and Oba) uses a static permittivity of 5.4 to 9.1 by axis.", "A limit is the Fermi level at which the first of these native defects costs nothing, and says nothing of whether a dopant dissolves or is shallow.", "Aligned by the mean electrostatic potential, HSE06's valence-band top lies 0.67 eV below r²SCAN's, and its conduction-band bottom 0.44 eV above r²SCAN's, whose gap is 2.65 eV with the supercell's settings. HSE06 can make a gap this wide too narrow, and both limits too hopeful. In our tests the limits were up to 0.7 eV too hopeful in main-group oxides and nitrides, and the gaps fell shortest in salts, while those of titanates and a tantalate were about right. The chemical potentials are bounded by the crystal's competing phases, calculated in our DFT code with r²SCAN at 0 K, and by O₂ at 1000 K and 1 bar, with free energies from CODATA and the NIST-JANAF tables. Any lower form of its own formula is ignored.", "The remaining notes are on the crystal's structure and ground state.", "In a chromate or an alkali metal's vanadate, the gap in r²SCAN can be too wide, as four were by 15 to 23% in our tests."], "caution": "Some of these results are doubtful; see the notes after them.", "values": {"host_band_gap_eV": 3.76, "p_type_limit_above_valence_band_eV": 1.23, "n_type_limit_below_conduction_band_eV": 0.13, "growth_for_these_limits": "the one that needs the least gas", "are_only_lower_bounds": true}, "structure": {"cell": {"a": 8.59, "b": 5.442, "c": 8.035, "beta": 95.94}, "sites": [["Rb", "2a", 0, 0, 0], ["Ga", "2c", 0, 0, 0.5], ["Cr", "4i", 0.3771, 0, 0.695], ["O", "4i", 0.2278, 0, 0.5518], ["O", "4i", 0.3231, 0, 0.8794], ["O", "8j", 0.0159, 0.2491, 0.327]], "relaxed_in": "r²SCAN", "starting_structure": "a calculated one from the Materials Cloud three-dimensional crystals database, as copied in the data set Massive Atomic Diversity"}, "ground_state": {"method": "r²SCAN", "program": "our DFT code", "energy_above_hull_meV_per_atom": 0, "magnetic_order": "none"}, "notes_on_the_results": {"notes": ["p-type limit: 1.23 eV, counted from the valence-band top into the gap. With the Fermi level there, the CrO₄ vacancy (2+) costs nothing. This is with chemical potentials, counted from the elements at 0 K, of −3.66 eV for Rb, −4.36 eV for Ga, −5.53 eV for Cr and −0.57 eV for O, in equilibrium with solid Ga₂O₃ from the Materials Project, solid Rb₂Cr₂O₇ from the Materials Project and solid RbCr₃O₈ from the Materials Project. By these energies the crystal can't form from O₂ at 1000 K and 1 bar (−1.10 eV for O), so the growth that needs the least of that gas is taken, whether or not it is the best. For p-type doping it is usually the worst.", "In that growth, with the Fermi level at the valence-band top, the formation energies, in the order in which the donors would pin it, are −2.47 eV for the CrO₄ vacancy (2+), −1.15 eV for interstitial Rb (+), −1.92 eV for the O vacancy (2+), −1.71 eV for Cr on Ga (2+, spin 1/2), −1.58 eV for interstitial Ga (3+), −1.22 eV for Cr on Ga (3+), −0.72 eV for interstitial Ga (2+, spin 1/2), −0.69 eV for interstitial Cr (5+, spin 1/2), −0.07 eV for the O vacancy (+, spin 1/2), −0.09 eV for Rb on O (2+, spin 1/2), 0.20 eV for Ga on Rb (2+), 0.65 eV for Cr on O (5+, spin 1/2), 0.63 eV for Cr on O (4+, spin 1), 1.16 eV for interstitial Cr (6+), 1.11 eV for Ga on O (3+), 1.44 eV for Cr on O (3+, spin 5/2), 1.92 eV for Ga on O (2+, spin 1/2), 3.07 eV for O on Cr (3+, spin 1/2), 4.20 eV for O on Cr (4+), 3.01 eV for O on Rb (2+, spin 1/2), 3.60 eV for O on Cr (2+), 1.85 eV for interstitial Ga (+), 1.87 eV for Ga on Rb (+, spin 1/2), 1.89 eV for Rb on O (+), 5.94 eV for O on Ga (3+), 5.05 eV for Cr on O (2+), 5.13 eV for O on Ga (2+, spin 1/2), 3.05 eV for O on Rb (+), 3.14 eV for O on Cr (+, spin 3/2), 4.84 eV for Ga on O (+), 5.51 eV for Cr on O (+, spin 1/2) and 6.26 eV for O on Ga (+). Where a defect costs more at a greater charge, by these energies it never takes that charge with the Fermi level in the gap. For a lower form of interstitial Cr (6+), O on Rb (3+), Rb on O (3+), a lower form of Ga on O (3+), Ga on O (5+), a lower form of Ga on O (2+, spin 1/2), a lower form of Cr on O (2+), a lower form of Cr on O (4+, spin 1), Cr on O (6+), Cr on O (8+) and a lower form of Cr on O (+, spin 1/2) there is only a rough estimate from PBEsol, by which each would pin the Fermi level later. Around the CrO₄ vacancy (2+), its 3 nearest Ga (at first 3.36 to 3.48 Å away) move about 0.3 Å outwards, its 2 nearest Rb (at first 3.72 Å away) move about 0.15 Å outwards, and its nearest Cr (at first 3.95 Å away) moves about 0.1 Å inwards, counted from where the ion's middle was.", "n-type limit: 0.13 eV, counted from the conduction-band bottom into the gap. With the Fermi level there, the Rb vacancy (−) costs nothing. By HSE06's edges that is too near the edge to tell whether n-type doping is hindered. This is in the same growth.", "In that growth, with the Fermi level at the conduction-band bottom, the formation energies, in the order in which the acceptors would pin it, are −0.13 eV for the Rb vacancy (−), 0.31 eV for the Ga vacancy (3−), 1.73 eV for interstitial O (2−), 3.14 eV for O on Ga (3−), 3.17 eV for Ga on Cr (3−), 2.50 eV for the Ga vacancy (2−, spin 1/2), 2.66 eV for Ga on Cr (2−, spin 1/2), 3.03 eV for O on Ga (2−, spin 1/2), 9.21 eV for the Cr vacancy (6−, spin 1), 8.40 eV for O on Ga (5−), 1.93 eV for O on Rb (−), 2.07 eV for interstitial O (−, spin 1/2), 6.73 eV for O on Cr (2−), 4.18 eV for O on Ga (−) and 6.55 eV for O on Cr (−, spin 1/2). Where a defect costs more at a greater charge, by these energies it never takes that charge with the Fermi level in the gap. For the Cr vacancy (7−) there is only a rough estimate from PBEsol, by which it would pin the Fermi level later. Around the Rb vacancy (−), its 10 nearest O (at first 2.95 to 3.22 Å away) move about 0.05 Å outwards.", "Ga on Rb (3+) is left out, since it doesn't hold that charge here, and takes electrons from the valence band or from distant atoms. The Cr vacancy (5−), O on Rb (3−), O on Rb (2−), O on Ga (4−), O on Cr (4−), O on Cr (3−), Rb on O (−), Ga on O (−), Ga on Cr (5−), Ga on Cr (4−), Cr on O (2−) and Cr on O (−) are left out, since each doesn't hold that charge here, and gives electrons to the conduction band or to distant atoms. Whether a defect holds a charge was tested only in PBEsol or r²SCAN, so a state that is left out might be held with the Fermi level between r²SCAN's band edge and HSE06's. The n-type limit lies beyond r²SCAN's own band edge, so such a state could pin the Fermi level sooner. A hole or an electron in a wide orbital that is made of a band's own states is taken to move with that band's edge from r²SCAN to HSE06. The formation energies above include that change, which is 0.67 eV for the Ga vacancy (2−, spin 1/2).", "A separate study of Cr on Ga found a state at a charge of +1 that isn't counted here. In the same growth it would put the p-type limit at 1.40 eV, so the one that is given may be too hopeful.", "A self-trapped electron in the perfect crystal, which isn't counted here, costs nothing with the Fermi level 0.55 eV below the conduction-band bottom, so by this method it pins the Fermi level there first."]}, "run_times": {"this_property": ["Our DFT code, r²SCAN single point (12 atoms, 48 k-points): 9 s on 4 vCPUs (Intel Xeon).", "Our DFT code, HSE06 single point with band energies (12 atoms, 63 k-points, bands at 5 k-points): 86 s on 16 vCPUs (AMD EPYC).", "Our DFT code, r²SCAN single point with band energies (12 atoms, 108 k-points, bands at 4 k-points): 12 s on 4 vCPUs (Intel Xeon).", "Our DFT code, r²SCAN DFPT Γ-point phonons, permittivity and Born charges with their ground state (12 atoms, 96 k-points, further k-points of its own for the field's response): 29 s on 16 vCPUs (AMD EPYC).", "pydefect, finite-size charge corrections, 211 runs: 1 to 4 s each on 4 vCPUs, summing to 7.8 min.", "Its runs, timed or not, include those on the perfect crystal, and any on an element, but not those behind its hull of competing phases."]}}